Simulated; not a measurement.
{"fragment": "COOH", "formula": "CHO2", "covered_by": "acac*, 3 in the cell, or 1.6 a nm²", "abbreviations": {"acac": "acetylacetonate, C5H7O2"}, "face": "Ir(211)", "about": "Part of a network of reactions for the thermal atomic layer deposition of Ir on itself. The slab was cut from the crystal at rev-vdW-DF2's lattice (a = 3.859 Å), and is 8.5 Å thick, with its lowest 50% of atoms held. It has (111) terraces three atoms wide, between (100) steps. In rev-vdW-DF2's tests of this slab with Cl, CO and an adatom, a finer k-mesh than the energies' moved an energy of adsorption by up to 0.008 eV (0.4%), a wider cell (where the site was the same) by 0.009 eV (0.5%), and more held layers by 0.02 eV (1.2%), where the percentages are of those energies' mean size.", "method": "Plane-wave PAW DFT in our DFT code. rev-vdW-DF2 made the structures and vibrations, from starts that learned potentials proposed, and r²SCAN+rVV10, optB88-vdW and RPBE are single points on those structures. optB88-vdW is close kin to rev-vdW-DF2, so their agreement shows little. RPBE has no dispersion, so it binds large fragments too weakly, to the slab and to each other. A star marks what is adsorbed. Energies are electronic, with no zero-point energy unless they say so. PET-MAD ran with D3 dispersion. The slab is Ir120, with its lowest 60 atoms held, in a cell of 1.82 nm² by 27.5 Å, with a dipole correction. Its k-mesh is 2×2 shifted for structures and 2×2 shifted for energies, which are extrapolated from a Gaussian smearing of 0.2 eV. Each energy had a search for lower electronic states. rev-vdW-DF2's also tested for a magnet, and the other methods have spin only where it found one. In a bond or a structure the slab's atoms are marked (s) and the layer's (l), and z is from the slab's highest atom under the layer alone. Atoms count as bonded within 1.22 times the sum of their covalent radii plus 0.1 Å, and hollows of different stacking aren't told apart. Wavenumbers are with the slab held still, so by the reduced mass the stretch of a bond to one of its atoms is too low, by up to about half where that atom is much the lighter. The layer is held still too, so the stretch of a heavy atom's bond to one of its light atoms can be several times too low. The layer's copies are spectators, and whatever the equation names is added to them. Every structure has that same count, which stay whole on the slab but are arranged anew, and its energy is taken against the layer alone, as its own search arranged it, which needn't be the lowest way. What is added can squeeze the spectators into the rest of a small cell, which can cost more than on a wide face at this coverage. Only a metal atom that is added, bare or in a complex, may bond to spectators, and not if one of its ligands is their like. Any other bond to one counts as another species, and so as another step. Whether such a layer would form, or last at a process's temperature, isn't tested here.", "the_layer_alone_in_rev-vdW-DF2": {"copies_by_their_bonds": {"C to 1 Ir (×2); O to 1 Ir (×2)": 2, "C to 1 Ir (×3); O to 1 Ir (×2)": 1}}, "known_errors": ["Against 9 binding energies of H, O and small molecules on Ru, Rh and Ir, derived from measurements, the mean absolute error was 0.33 eV (29% of the mean size) in rev-vdW-DF2, 0.49 (43%) in r²SCAN+rVV10, 0.33 (29%) in optB88-vdW and 0.29 (25%) in RPBE. In rev-vdW-DF2, all of them were too strong. RPBE's error is mostly that of NH₃ and two alkanes, which it binds too weakly or not at all. In rev-vdW-DF2, 7 differences between them of over 0.2 eV (0.61 on average) were 25% off, and 100% had the right sign. So rev-vdW-DF2 missed our pass mark (0.2 eV and 25%, with differences under 50% off and 85% right in sign). Trends between faces are barely tested. No measured case had a halogen, a precursor or a large ligand, or was on Mo or a compound.", "That check is of clean faces. Among spectators only two values were checked, water's binding among O on Ru and CO's barrier to burning among O on Rh (with 0.44 of a layer, against the measured 0.5), and the mean absolute error was 0.18 eV (20% of the mean size) in rev-vdW-DF2, 0.33 (37%) in r²SCAN+rVV10, 0.18 (21%) in optB88-vdW and 0.27 (30%) in RPBE. These are too few for a pass.", "A lower arrangement may exist. A fragment that is no step's reactant has seldom had such a start.", "Of 161 random states and tops on covered faces, a search twice as long from another seed found one lower by over 0.1 eV for 29 (18%), by 1.12 eV at most, and only a higher one for 25. It found one for 1 of the 2 that had none.", "In 14 random cases with no spin in the narrower cells, VASP's r²SCAN+rVV10 gave the saddles' heights over their two ends within 0.008 eV of this program's on average (1.0% of their mean size), and 0.04 eV at worst."], "search": "The learned potential PET-MAD relaxed 66 starts, and then 32 changes to the lowest. Some were set aside, as it bonded to a spectator (4 starts); it broke up (3 starts); a spectator broke up (1 start). Another learned potential relaxed the lowest again. DFT relaxed 4 of the proposed structures.", "reaction": "2 H2O(g) + CH4(g) → COOH* + 3.5 H2(g)", "its_energy_eV": {"covered": {"rev-vdW-DF2": 0.51, "r²SCAN+rVV10": 0.54, "optB88-vdW": 0.44, "RPBE": 1.27, "range": "0.83 eV, 120% of their mean size (0.10 eV without RPBE)", "signs": "agree"}, "clean": {"rev-vdW-DF2": 0.61, "r²SCAN+rVV10": 0.66, "optB88-vdW": 0.56, "RPBE": 1.33}}, "rise_from_the_clean_face_eV": {"rev-vdW-DF2": -0.1, "r²SCAN+rVV10": -0.11, "optB88-vdW": -0.11, "RPBE": -0.06, "range": "0.05 eV, of values near zero (0.01 eV without RPBE)", "signs": "agree"}, "in_rev-vdW-DF2": {"bonded": "O to 1 Ir; C to 1 Ir", "bonded_on_the_clean_face": "O to 1 Ir; C to 1 Ir", "bonds_to_the_slab_Å": {"O1–Ir(s)": [2.15], "C2–Ir(s)": [1.98]}, "own_bonds_Å": {"O1–C2": 1.27, "C2–O3": 1.34, "O3–H4": 0.98}, "bader_charge_e": -0.31, "bader_charges_e": {"O1": -1.05, "C2": 1.24, "O3": -1.08, "H4": 0.59}, "work_function_eV": {"the_layer_alone": 4.23, "with_it": 4.3}, "wavenumbers_cm-1": "46 127 156 293 376 517 630 711 1124 1231 1413 3525", "to_the_nearest_spectators_Å": ["H4–O(l) 2.48", "H4–H(l) 2.80", "O1–H(l) 4.43"], "structure_Å": "O1 0.00 0.00 1.97; C2 -0.24 1.24 1.77; O3 -0.14 2.02 2.86; H4 -0.35 2.94 2.57; Ir(s) -0.10 -0.77 -0.04; Ir(s) -0.66 1.86 -0.05; O(l) -0.73 5.27 1.83; H(l) 1.91 4.26 3.56; H(l) -3.32 -2.93 1.77"}, "notes": ["Some of the clean face's values are from a cell of another width."], "run_times": ["a search for a fragment's layers with the learned potential PET-MAD (260 atoms): 10,130 s on 16 vCPUs (AMD EPYC).", "anneals by molecular dynamics, and relaxations with a learned potential, and not DFT (162 atoms): 131 s on one shared H100.", "relaxations with a learned potential, and not DFT, 2 runs (162 to 166 atoms): 2 s each on one shared H100.", "rev-vdW-DF2 relaxation of a slab in our DFT code, 9 runs (162 to 166 atoms): 500 to 1,694 s each on 16 vCPUs (AMD EPYC, Intel Xeon).", "rev-vdW-DF2 single point on a slab in our DFT code, with a search for lower electronic states, 4 runs (162 to 166 atoms): 196 to 1,807 s each on 16 vCPUs (AMD EPYC, Intel Xeon).", "a search for a fragment's poses with the learned potential PET-MAD (124 atoms): 957 s on 16 vCPUs (Intel Xeon).", "a search for a fragment's poses among spectators with the learned potential PET-MAD (166 atoms): 776 s on 16 vCPUs (AMD EPYC).", "r²SCAN+rVV10 single point on a slab in our DFT code, with a search for lower electronic states, 2 runs (162 to 166 atoms): 373 to 1,270 s each on 16 vCPUs (AMD EPYC, Intel Xeon).", "optB88-vdW single point on a slab in our DFT code, with a search for lower electronic states, 2 runs (162 to 166 atoms): 119 to 160 s each on 16 vCPUs (AMD EPYC).", "RPBE single point on a slab in our DFT code, with a search for lower electronic states, 2 runs (162 to 166 atoms): 88 to 104 s each on 16 vCPUs (AMD EPYC).", "rev-vdW-DF2 force constants of an adsorbate by finite differences in our DFT code (166 atoms): 1,542 s on 16 vCPUs (Intel Xeon)."]}